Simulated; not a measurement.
{"formula": "SiC", "space_group": "P6_3mc", "property": "point defect", "of": {"defect": "interstitial Cl"}, "method": {"name": "HSE06 supercell at one k-point, with the atoms relaxed from where r²SCAN left them after a search in PBEsol, and corrected for its size, with r²SCAN's changes of energy in a larger supercell of 184 atoms", "program": "VASP 6.6.1, with our DFT code for the band gap and the permittivities, and pydefect 0.10.1 for the correction", "known_error": "This sort of defect wasn't checked systematically, but donors' levels deeper than 0.1 eV were 0.3 eV from measured ones on average, and anion vacancies' 0.5 eV; those tests had no larger supercell and no relaxation in the hybrid. This method failed a later check on impurities of many sorts, though it would have passed without the cases in Ge. It missed 11 of 52 measured levels, and we allowed at most a fifth. With each missed one put at a band edge, it was off by 17% of the gap on average, and a guess of mid-gap by 24%. That leaves out 54 more, which it hadn't settled or hadn't been run for. Of the 33 in hosts other than Ge it missed 2, and was off by 9%, against that guess's 24%."}, "notes": ["Charges from +1 to −1 were calculated, in a supercell of 96 atoms whose images lie 10.1 Å apart. There, at one mean-value k-point, away from Γ, VASP relaxed 17 defect structures with PBEsol, and then, with r²SCAN, the best at each charge that the defect held. A relaxation stops, often at its first step in the second functional, once it is predicted to gain under 4 meV more in the first or 8 meV in the second, and that gain is counted. One that runs out of steps may have up to 50 meV left. The size correction (after Kumagai and Oba) uses a static permittivity of 9.8 to 10.4 by axis.", "Each charge's spin was chosen at a k-point that splits degenerate levels, and in PBEsol unless another came close there, so a higher one may be the true one. Only its likeliest places were calculated, so a lower one may have been missed. Only the nearest neighbours are listed, so longer bonds may be left out.", "The remaining notes are on the crystal's structure and ground state.", "A crystal with this formula and space group has been made, but this one began from another, predicted structure, and needn't have the same arrangement of atoms.", "The gap in r²SCAN is typically 20 to 30% too narrow, by our tests."], "caution": "Some of these results are doubtful; see the notes after them.", "values": {"host_band_gap_eV": 3.14, "stable_charges": [1, 0], "transition_levels": [{"charges": "+1/0", "above_valence_band_eV": 2.78, "below_conduction_band_eV": 0.36}]}, "structure": {"cell": {"a": 3.078, "c": 10.076}, "sites": [["Si", "2a", 0, 0, 0], ["Si", "2b", "1/3", "2/3", 0.2501], ["C", "2a", 0, 0, 0.1874], ["C", "2b", "1/3", "2/3", 0.4381]], "relaxed_in": "r²SCAN", "starting_structure": "a calculated one from the Alexandria database"}, "ground_state": {"method": "r²SCAN", "program": "our DFT code", "energy_above_hull_meV_per_atom": 0, "magnetic_order": "none"}, "notes_on_the_results": {"notes": ["VASP then relaxed the perfect cell and three of the defect's structures in HSE06, on the same lattice. The perfect cell's atoms hardly moved. The valence-band top is the perfect cell's highest level, moved by r²SCAN's step from its k-point to the true top, and the gap of 3.1 eV is HSE06's by our DFT code.", "With r²SCAN, VASP also relaxed the states that are stable or nearly so in a larger supercell, of 184 atoms whose images lie 13.0 Å apart, and corrected them likewise. That changed their energies by −0.13 eV at +1 and −0.16 eV at 0. HSE06 wasn't run in that cell, and its energies at those charges are given the same changes.", "As the Fermi level rises through the gap, the defect's charge goes from +1 to 0. (+1/0) lies 2.78 eV above the valence-band top and 0.36 eV below the conduction-band bottom. No negative state was found to be stable in the gap.", "Counting from the valence-band top, the study from r²SCAN's energies, in the same gap, has (+1/0) at 2.76 eV.", "At a charge of 0, with one unpaired electron and 38% of the atoms' spin on one Si, it has 1 C at 1.66 Å and 1 Si at 2.00 Å, and one Si atom has moved 0.9 Å away from it. At a charge of +1, it has 1 C at 1.67 Å and 1 Si at 2.03 Å, and one Si atom has moved 1.0 Å away from it.", "The defect's own relaxation in HSE06 gained 0.01 eV at +1, 0.02 eV at 0 and 0.01 eV at −1.", "HSE06 often makes so wide a gap too narrow, by a few tenths of an eV or, in the widest, by over 2 eV, so levels may lie further from one edge or both than is given, and one just inside the true gap may be missed.", "The functionals r²SCAN, HSE06 and DD-RSH-CAM agree that this defect can turn positive (a donor level), and that it is stable at a charge of +1 and 0. A level counts here however deep it is, and needn't dope the crystal. The one level that can be compared is (+1/0): r²SCAN, HSE06 and DD-RSH-CAM put it 88%, 89% and 86% of the way up their gaps, and differ by 3% of the gap. These results aren't independent: each hybrid starts from r²SCAN's structures and spins and tries no other charge, and r²SCAN takes HSE06's band edges.", "Across a series of dopants between the atoms in this crystal, r²SCAN, HSE06 and DD-RSH-CAM mostly agree on the trend of the levels that all three give as values. Among 19 dopants, 210 pairs of those levels have the same charges and lie at least 5% of the gap apart in some functional, and all three put 181 of these pairs in the same order. That leaves out any level that one of them doesn't settle, on which they may agree less. On whether a dopant can turn positive, negative, both or neither anywhere in the gap, they agree for 19 of the 19 whose stable charges all three give."]}, "run_times": {"this_property": ["Our DFT code, r²SCAN single point (8 atoms, 192 k-points): 10 s on 4 vCPUs (Intel Xeon).", "Our DFT code, HSE06 single point with band energies (8 atoms, 192 k-points, bands at 2 k-points): 10 s on 16 vCPUs (Intel Xeon).", "Our DFT code, r²SCAN single point with band energies (8 atoms, 300 k-points, bands at 4 k-points): 7 s on 4 vCPUs (Intel Xeon).", "Our DFT code, r²SCAN DFPT Γ-point phonons, permittivity and Born charges with their ground state (8 atoms, 192 k-points, further k-points of its own for the field's response): 13 s on 16 vCPUs (Intel Xeon).", "pydefect, finite-size charge corrections, 20 runs: 2 to 3 s each on 4 vCPUs (AMD EPYC), summing to 44 s.", "Its runs, timed or not, include those on the perfect crystal, and the semilocal search for the defect's structures."]}}